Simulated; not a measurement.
{"formula": "FeCo5Al4", "space_group": "P4/mmm", "property": "magnetic ground state among collinear orders", "method": {"name": "r²SCAN", "program": "dft", "known_error": "On metals of V to Ni other than oxides and halides in our tests, it told rightly whether a magnet has a net moment or is an antiferromagnet in 82 of 96, made strong magnets' net moments 14% too large on average, and gave moments to 13 of 22 that have no magnetic order. Its competing phases and elements may have used one too. Put on one zero, their energies agreed within 0.13 meV per atom in nine of ten, but about one magnetic run in fifty ended in another state."}, "notes": ["The moments are spins alone, and a site's is that within a sphere whose radius is about 0.4 of its atom's shortest bond.", "A label such as Co1 counts that element's sites, in the structure's order.", "The polarisation is averaged over about 0.1 eV.", "Moments that are too large can reverse the polarisation's sign, as they do in iron.", "r²SCAN puts the magnetic metals Cr, Fe and Co too low in energy beside many of their compounds, so one that has been made can seem unstable, most of all where that element is among its competing phases.", "In our tests r²SCAN made most magnetic metals' net moments too large, a few by over half. A weak moment can be several times too large, and even a large one may not be real."], "caution": "Some of these results are doubtful; see the notes after them.", "structure": {"cell": {"a": 2.829, "c": 14.227}, "sites": [["Fe", "1a", 0, 0, 0], ["Co", "1d", 0.5, 0.5, 0.5], ["Co", "2h", 0.5, 0.5, 0.0969], ["Co", "2h", 0.5, 0.5, 0.301], ["Al", "2g", 0, 0, 0.1998], ["Al", "2g", 0, 0, 0.4007]], "relaxed_in": "r²SCAN", "starting_structure": "a calculated one from the Alexandria database"}, "values": {"magnetic_order": "ferromagnetic", "kind_of_order_is_decided_in_this_method": true, "net_moment_μB_per_formula_unit": 5.61, "magnetisation_T": 0.57, "site_moments_μB": {"Fe": 3.04, "Co1": 0.44, "Co2": 1.46, "Co3": -0.13, "Al1": -0.03}, "spin_polarisation_at_fermi_level_percent": 50, "list_of_orders": [{"order": "parallel spins", "energy_meV_per_magnetic_atom": 0}, {"order": "spins opposed in none of the Co2–Fe pairs at 2.43 Å, none of the Co2–Co2 pairs at 2.76 Å and all at 11.47 Å", "energy_meV_per_magnetic_atom": 4.6}, {"order": "spins opposed in 1/4 of the Co2–Fe pairs at 2.43 Å, none of the Co2–Co2 pairs at 2.76 Å and none at 11.47 Å", "energy_meV_per_magnetic_atom": 191}]}, "ground_state": {"method": "r²SCAN", "program": "dft", "energy_above_hull_meV_per_atom": 16}, "notes_on_the_results": {"notes": ["By their coarse meshes of k-points, the list's energies can be several meV off.", "This is the lowest state found from 14 collinear starts. The list's distances and energies, per magnetic atom, are from rougher runs with fewer k-points, on the structure relaxed from parallel spins. With the full k-points, and relaxed only where that promised a gain, the best other state lies 8.0 meV per magnetic atom higher. The list leaves out further states, from +262 up. The atoms that count as magnetic here are all of the Fe and 2/5 of the Co."]}}